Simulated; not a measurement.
{"formula": "SrCa2AuN", "space_group": "P4/mmm", "property": "electric field gradients and quadrupole couplings", "method": {"name": "r²SCAN", "program": "dft", "known_error": "These runs use's own PAW data, which differ from the ground state's."}, "notes": ["The gradients are for atoms at rest. Vzz is the tensor's principal value of largest size. A coupling is the size of eQVzz/h, for the isotope's tabulated quadrupole moment Q (Stone, IAEA, INDC(NDS)-0833, 2021).", "Spin–orbit coupling is left out, which can move the gradients at and beside Au. In our tests it moved some heavy elements' by next to nothing, and Bi's in Bi₂Se₃ by over half."], "caution": "Some of these results are doubtful; see the notes after them.", "structure": {"cell": {"a": 4.789, "c": 5.22}, "sites": [["Sr", "1a", 0, 0, 0], ["Ca", "2e", 0, 0.5, 0.5], ["Au", "1c", 0.5, 0.5, 0], ["N", "1b", 0, 0, 0.5]], "relaxed_in": "r²SCAN", "starting_structure": "a calculated one from the Alexandria database"}, "values": {"sites": {"Sr": {"Vzz_1e21_V_per_m2": -18.7, "asymmetry": 0.0, "isotope": "87Sr", "quadrupole_coupling_size_MHz": 138, "highest_NQR_line_MHz": 23.0}, "Ca": {"Vzz_1e21_V_per_m2": -11.4, "asymmetry": 0.1, "isotope": "43Ca", "quadrupole_coupling_size_MHz": 11.2, "highest_NQR_line_MHz": 2.41}, "Au": {"Vzz_1e21_V_per_m2": -14.1, "asymmetry": 0.0, "Vzz_axis": "along c", "isotope": "197Au", "quadrupole_coupling_size_MHz": 186, "highest_NQR_line_MHz": 93.1}, "N": {"Vzz_1e21_V_per_m2": 0.5, "asymmetry": 0.0, "isotope": "14N", "quadrupole_coupling_size_MHz": 0.248, "highest_NQR_line_MHz": 0.186}}}, "ground_state": {"method": "r²SCAN", "program": "dft", "energy_above_hull_meV_per_atom": 95, "magnetic_order": "none"}, "notes_on_the_results": {"notes": ["By Löwdin's projections in the DFT code, Au's d orbitals hold 9.73 electrons, and dxy + dx²−y² − (dxz + dyz)/2 − dz² is −0.01, with z along the axis of Vzz. These counts move charge from anions to cations, so they compare only between sites with like neighbours, and to about 0.03 electron. A positive imbalance makes Vzz more positive, but uneven p orbitals, which aren't counted, often outweigh it.", "The gradient at Au is less sure than the known error says. Those of linear gold(I) were 11 to 38% too small, and those of square-planar gold(III) up to 1.9 mm/s off, most of all where the measured one is near zero.", "At Sr, Ca and N, a coarser mesh of k-points may change the gradient by up to a quarter, or by 0.04 × 10²¹ V/m² where it is small.", "The remaining notes are on the crystal's structure and ground state.", "Spin–orbit coupling takes the ground state's density of states at the Fermi level from 0.48 to 0.37 per eV per atom."]}, "run_times": {"this_property": ["r²SCAN single point with electric field gradients (5 atoms, 3,168 k-points): 83 s on 4 vCPUs (Intel Xeon).", "r²SCAN single point with electric field gradients on a coarser k-mesh as a check (5 atoms, 1,536 k-points): 10 s on 4 vCPUs (Intel Xeon).", "r²SCAN single point (5 atoms, 720 k-points): 13 s on 4 vCPUs (Intel Xeon).", "Together these used 7.1 vCPU-minutes."]}}